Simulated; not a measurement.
{"formula": "AgGaGeS4", "space_group": "I-4", "property": "point defect", "of": {"defect": "Si on Ga's site"}, "method": {"name": "HSE06 supercell at one k-point, with the atoms held where r²SCAN left them after a search in PBEsol, and corrected for its size", "program": "VASP 6.6.1, with our DFT code for the band gap and the permittivities, and pydefect 0.10.1 for the correction"}, "notes": ["Charges from +1 to −3 were calculated, in a supercell of 56 atoms whose images lie 11.5 Å apart. There, at one mean-value k-point, away from Γ, VASP relaxed 17 defect structures with PBEsol, and then, with r²SCAN, the best at each charge that the defect held. A relaxation stops, often at its first step in the second functional, once it is predicted to gain under 4 meV more in the first or 8 meV in the second, and that gain is counted. One that runs out of steps may have up to 50 meV left. The size correction (after Kumagai and Oba) uses a static permittivity of 8.4 to 8.8 by axis.", "VASP then ran HSE06 on six of the defect's structures and on the perfect cell, with the atoms held. Those are the states that were stable in r²SCAN or might become so, and the hybrid hasn't tested any other charge. The valence-band top is the perfect cell's highest level, moved by r²SCAN's step from its k-point to the true top, and the gap of 3.1 eV is HSE06's by our DFT code.", "Only the nearest neighbours are listed, so longer bonds may be left out.", "The remaining notes are on the crystal's structure and ground state.", "r²SCAN puts Cu's and Ag's filled d levels too high, so such a compound's gap is typically 0.6 to 1.1 eV too narrow, and can close."], "caution": "Some of these results are doubtful; see the notes after them.", "structure": {"cell": {"a": 5.737, "c": 9.675}, "sites": [["Ag", "2a", 0, 0, 0], ["Ga", "2b", 0, 0, 0.5], ["Ge", "2c", 0, 0.5, 0.25], ["S", "8g", 0.2187, 0.2435, 0.3646]], "relaxed_in": "r²SCAN", "starting_structure": "a calculated one from the Alexandria database"}, "values": {"host_band_gap_eV": 3.07, "stable_charges": null, "transition_levels": [{"charges": "+1/-1", "above_valence_band_eV": 2.33, "below_conduction_band_eV": 0.74}, {"charges": "-1/-3", "above_valence_band_eV": null, "below_conduction_band_eV": null}]}, "ground_state": {"method": "r²SCAN", "program": "our DFT code", "energy_above_hull_meV_per_atom": 0, "magnetic_order": "none"}, "notes_on_the_results": {"notes": ["The study in r²SCAN has these doubts. At a charge of 0 the electron is loosely trapped. In our tests such ones came out up to 1.1 eV deeper than in HSE06, so that charge's energy and levels aren't settled. At a charge of −3, but for the move of the conduction-band bottom to HSE06's, electrons are bound hardly more deeply than in the perfect crystal, if at all, and may lie on the host. So that charge isn't counted. That charge may be the lowest in mid-gap, so the energy there isn't settled. Whether a charge more negative than −1 is stable isn't known, since that turns on an energy that this method can't give. The hybrid ran only on its structures, so a level beside a charge of −3 isn't settled here either.", "As the Fermi level rises through the gap, the defect's charge seems to go from +1 to −1, then −3. (+1/−1) lies 2.33 eV above the valence-band top and 0.74 eV below the conduction-band bottom. It takes more than one electron at once (negative U), and there the charge 0 lies 0.13 eV higher. (−1/−3) isn't settled, and came out 3.02 eV above the valence-band top and 0.05 eV below the conduction-band bottom. It takes more than one electron at once, but there the charge −2 lies 0.09 eV higher, so near that a negative U isn't shown.", "Counting from the valence-band top, the study from r²SCAN's energies, in the same gap, has (+1/0) at 2.12 eV; (0/−1) unsettled at 2.38 eV; (−1/−3) at 2.91 eV. That study's energy at a charge of 0 isn't plain r²SCAN's, whose self-interaction tends to spread a carrier. The trapped electron's energy is taken from its orbital, as calculated in the same structure without that carrier. Not all of that study's levels are settled.", "At a charge of +1, it has 4 S at 2.15 Å, where Ga had 4 S at 2.29 Å. At a charge of −1, it has 4 S at 2.04 to 2.21 Å, where Ga had 4 S at 2.29 Å, and lies 0.3 Å off the site, and one S atom has moved 0.8 Å off its site. At a charge of −3, it has 4 S at 2.06 to 2.24 Å, where Ga had 4 S at 2.29 Å, and lies 0.4 Å off the site, and 4 S atoms have moved 0.6 to 0.8 Å off their sites.", "With self-interaction taken out, the study in r²SCAN traps an electron 0.95 eV from the conduction-band bottom, at a charge of 0. Methods can differ by half an eV or more on such a carrier, even on one structure.", "At a charge of −3 at least one starting structure didn't settle, or rearranged the whole cell, and is left out. That near the conduction-band bottom, and at so high a charge, (−1/−3) may not lie in the gap at all, given the error of the correction for the cell's size.", "HSE06 often makes so wide a gap too narrow, by a few tenths of an eV or, in the widest, by over 2 eV, so levels may lie further from one edge or both than is given, and one just inside the true gap may be missed.", "The remaining notes are on the crystal's structure and ground state.", "Learned potentials relaxed some other structures of this formula and put them higher, and DFT didn't calculate them, so one may still be lower."], "on_the_method": {"known_error": "Twenty donors' levels were 0.13 eV from measured ones on average, but the eight deeper than 0.1 eV were 0.3 off and the worst 1.2."}}, "run_times": {"this_property": ["Our DFT code, r²SCAN single point (7 atoms, 4×4×4 k-mesh): 5 s on 4 vCPUs (AMD EPYC).", "Our DFT code, HSE06 single point with band energies (7 atoms, 4×4×4 k-mesh, bands at 3 k-points): 47 s on 16 vCPUs (AMD EPYC).", "Our DFT code, r²SCAN single point with band energies (7 atoms, 5×5×5 k-mesh, bands at 4 k-points): 8 s on 4 vCPUs (AMD EPYC).", "Our DFT code, r²SCAN DFPT Γ-point phonons, permittivity and Born charges with their ground state (7 atoms, 5×5×5 k-mesh, further k-points of its own for the field's response): 24 s on 16 vCPUs (AMD EPYC).", "pydefect, finite-size charge corrections, 26 runs: 2 to 4 s each on 4 vCPUs, summing to 66 s.", "Its runs, timed or not, include those on the perfect crystal, and the semilocal search for the defect's structures."]}}